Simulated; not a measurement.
{"formula": "Ba2SmUO6", "space_group": "I4/m", "property": "band gap", "method": {"name": "HSE06, without phonons or spin–orbit coupling", "program": "our DFT code", "known_error": "We have no test on such magnets, and in our tests on four magnetic dioxides of actinides HSE06 missed the measured gap by 0.3 eV on average."}, "notes": ["Whether the gap is direct is judged in the zone of the magnetic cell, which is twice as large as the crystal's primitive cell and folds its bands.", "Real 4f levels can lie within the gap, and absorb light below it.", "Spin–orbit coupling, which is left out, splits a partly filled f shell, and may change this gap markedly.", "The remaining notes are on the crystal's structure and ground state.", "Sm is calculated as trivalent, with its 4f electrons held in the core, so their moment and levels are left out. Its PAW file is pslibrary's, regenerated with an added f projector that was set by agreement with VASP.", "Sm's empty 4f level may really lie below the conduction band, and narrow the gap.", "The ground state's moments on uranium are the spins alone, without the orbital moments that spin–orbit coupling brings. The real moments on uranium, and their order, may be quite different, or they may vanish.", "The ground state's band edges weren't searched for again with spin–orbit coupling, so its gap with that may be too wide. VASP's runs for spin–orbit coupling didn't start from the ground state's filling of the orbitals, and with a U they may have ended in others.", "The ground state's values with spin–orbit coupling are our DFT code's without it, plus the changes that VASP finds in r²SCAN+U, since our DFT code can't add it with our PAW files that hold 4f electrons in the core.", "r²SCAN+U can choose the wrong magnetic order, or give one to a crystal that really has none."], "caution": "The crystal's structure or ground state is in some doubt; see the notes after the results.", "values": {"band_gap_eV": 3.95, "gap_type": "direct", "least_direct_gap_eV": 3.95, "band_gap_with_spin_orbit_eV": null, "sizes_of_the_largest_moments_within_atomic_spheres_μB": {"U": 0.88}}, "structure": {"cell": {"a": 6.17, "c": 8.928}, "sites": [["Ba", "4d", 0, 0.5, 0.25], ["Sm", "2a", 0, 0, 0], ["U", "2b", 0, 0, 0.5], ["O", "4e", 0, 0, 0.2586], ["O", "8h", 0.2005, 0.3189, 0]], "relaxed_in": "r²SCAN+U (U = 1 eV on uranium)", "starting_structure": "a calculated one from the Alexandria database"}, "ground_state": {"method": "r²SCAN+U", "program": "our DFT code", "energy_above_hull_meV_per_atom": 0, "band_gap_eV": 2.76, "band_gap_with_spin_orbit_eV": 2.52, "magnetic_order_without_4f_moments": "antiferromagnetic", "kind_of_order_is_decided_in_this_method": false}, "notes_on_the_results": {"notes": ["HSE06 with spin–orbit coupling isn't set up here for magnets. The change that the coupling makes in VASP's r²SCAN+U would leave a gap of 3.71 eV, but what it does to this partly filled shell there needn't hold in HSE06.", "The remaining notes are on the crystal's structure and ground state.", "The magnetic order is undecided, since the lowest states are too close to rank with confidence.", "The gap depends on the order: in r²SCAN+U and on the same k-points, another state, with a net moment of 1.0 μB per formula unit, has a gap that is 0.08 eV narrower."]}, "run_times": {"this_property": ["Our DFT code, HSE06 single point with band energies, 2 runs (20 atoms, 24 k-points, bands at 5 k-points, spin-polarised): 8.0 to 9.3 min each on 16 vCPUs (Intel Xeon).", "Our DFT code, PBEsol+U single point, 2 runs (20 atoms, 12 k-points, spin-polarised): 13 to 15 s each on 4 vCPUs (Intel Xeon).", "Our DFT code, PBEsol+U search for the lowest filling of the orbitals (20 atoms, 12 k-points, spin-polarised, light settings): 43 s on 4 vCPUs (Intel Xeon).", "Together these used 4.7 vCPU-hours."]}}